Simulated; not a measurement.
{"formula": "Ni2MnSe6", "space_group": "C2/m", "property": "band gap", "method": {"name": "HSE06, without phonons or spin–orbit coupling", "program": "dft", "known_error": "In our tests HSE06 left no gap in two magnets that are measured to have one of about 1 eV or more."}, "notes": ["The calculation keeps the crystal's symmetry, so it could miss a gap that needs orbitals or charges to order, or atoms to pair.", "The remaining notes are on the crystal's structure and ground state.", "Without a U, r²SCAN+rVV10 can turn an insulating sulfide or selenide with moments into a metal, as r²SCAN did GaV₄S₈ in our tests, though most such metals had no gap in HSE06 either.", "r²SCAN+rVV10 can give a metal moments that are too large, or that the real one lacks, and can choose the wrong order."], "caution": "The crystal's structure or ground state is in some doubt; see the notes after the results.", "structure": {"cell": {"a": 11.382, "b": 3.516, "c": 11.525, "beta": 128.93}, "sites": [["Ni", "4i", 0.3326, 0, 0.6658], ["Mn", "2a", 0, 0, 0], ["Se", "4i", 0.1004, 0, 0.4208], ["Se", "4i", 0.2449, 0, 0.255], ["Se", "4i", 0.4239, 0, 0.091]], "relaxed_in": "r²SCAN+rVV10", "starting_structure": "a calculated one from the Alexandria database"}, "values": {"band_gap_eV": 0.0}, "ground_state": {"method": "r²SCAN+rVV10", "program": "dft", "energy_above_hull_meV_per_atom": 35, "band_gap_eV": 0.0, "magnetic_order": "ferromagnetic", "kind_of_order_is_decided_in_this_method": false}, "notes_on_the_results": {"notes": ["Neither spin has a gap at the Fermi level in HSE06.", "The remaining notes are on the crystal's structure and ground state.", "The magnetic order is undecided, since the lowest states are too close to rank with confidence."]}, "run_times": {"this_property": ["HSE06 single point with band energies, 2 runs (9 atoms, 120 k-points, bands at 8 k-points, spin-polarised): 2.1 to 2.4 min each on 16 vCPUs (AMD EPYC).", "PBEsol+U single point, 6 runs (9 atoms, 25 k-points, spin-polarised): 6 to 9 s each on 4 vCPUs (AMD EPYC), summing to 43 s.", "PBEsol+U search for the lowest filling of the orbitals (9 atoms, 25 k-points, spin-polarised, light settings): 70 s on 4 vCPUs (AMD EPYC).", "Together these used 79 vCPU-minutes."]}}